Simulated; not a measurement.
{"formula": "YNi2B2C", "space_group": "I4/mmm", "property": "a first look at the mean thermal expansion and, from orthorhombic up, each axis's", "method": {"name": "quasi-harmonic phonons in a learned potential, starting from the crystal as relaxed in r²SCAN", "program": "the learned potential PET-OMAD", "settings": {"potential": "PET-OMAD"}, "run_in": "PET-OMAD", "by_quantity": ["bulk modulus: PET-OMAD, Reuss's bound at 300 K, on a structure that the potential relaxed and DFT didn't", "Grüneisen parameter: PET-OMAD, quasi-harmonic to first order, on a structure that the potential relaxed and DFT didn't, at 300 K", "heat capacity: PET-OMAD, quasi-harmonic to first order, at constant pressure, on a structure that the potential relaxed and DFT didn't, at 300 K", "linear thermal expansion: PET-OMAD, quasi-harmonic to first order, on a structure that the potential relaxed and DFT didn't, at 300 K; a mean over directions", "mean linear thermal expansion: PET-OMAD, quasi-harmonic to first order, on a structure that the potential relaxed and DFT didn't; a mean over directions"], "in_general": "The potential, not DFT, relaxes the crystal, whose phonons are calculated with it pulled and pushed. Grüneisen's relation gives the expansion, at the volume of 0 K. A potential's phonons can change erratically with strain. Which axis expands most is often wrong. The potential gives the forces and stresses. Our own scripts relax the crystal and take its compliance and force constants by finite differences, phonopy interpolates those, and the scripts sum over the modes.", "caveats": ["In our test PET-OMAD ranked the axes rightly for only 11 of 22 crystals. It leaves out electrons, spins, defects, melting and other changes of phase, and any anharmonicity beyond the modes' shift with strain.", "This first-order formula was chosen here over the full quasi-harmonic one because it matched measured expansions better, and this crystal may have been among those compared."]}, "caution": "Some of these results are doubtful; see the notes after them.", "structure": {"cell": {"a": 3.519, "c": 10.404}, "sites": [["Y", "2a", 0, 0, 0], ["Ni", "4d", 0, 0.5, 0.25], ["B", "4e", 0, 0, 0.3565], ["C", "2b", 0, 0, 0.5]], "relaxed_in": "r²SCAN", "starting_structure": "a calculated one from the Materials Project"}, "values": {"mean_linear_thermal_expansion_at_300_K_by_a_learned_potential_in_10⁻⁶/K": 3.8, "mean_linear_thermal_expansion_from_300_to_1000_K_by_a_learned_potential_in_10⁻⁶/K": 5.0, "mean_Grüneisen_parameter_at_300_K_by_a_learned_potential": 0.71, "thermal_pressure_coefficient_at_300_K_by_a_learned_potential_in_MPa/K": 2.1, "Reuss_bulk_modulus_at_300_K_by_a_learned_potential_in_GPa": "185.3 (and 190.9 at 0 K without vibrations)", "heat_capacity_at_constant_pressure_at_300_K_by_a_learned_potential_in_J/(K·mol_of_atoms)": 18.9, "thermal_expansion_along_a_at_300_K_by_a_learned_potential_in_10⁻⁶/K": 10.6, "thermal_expansion_along_b_at_300_K_by_a_learned_potential_in_10⁻⁶/K": 10.6, "thermal_expansion_along_c_at_300_K_by_a_learned_potential_in_10⁻⁶/K": -10.0}, "notes_on_the_results": {"notes": ["Thermal expansion, quasi-harmonic to first order, in the learned potential PET-OMAD, which learned PBEsol. The potential itself relaxed the crystal, to 10.55 Å³ per atom, and every value here is for that structure, which DFT didn't relax. The phonons are on a dense mesh, with the crystal pulled and pushed a little. The axes are those of its cell in I4/mmm, with a = 3.50 and c = 10.33 Å. The values along them are very unsure: the length of our pulls alone can part two equivalent directions by 10 × 10⁻⁶/K, as it did when hcp Zr was treated as orthorhombic. In our test PET-OMAD ranked the axes rightly for only 11 of 22 crystals. It leaves out electrons, spins, defects, melting and other changes of phase, and any anharmonicity beyond the modes' shift with strain.", "At 300 K the mean linear coefficient is 3.8 × 10⁻⁶/K: 10.6 across c and −10.0 along c. The mean coefficient is 0.8 at 100 K, 2.6 at 200 K, 4.4 at 400 K, 4.8 at 500 K, 5.2 at 700 K, 5.5 at 1000 K and 5.6 at 1300 K, and averages 5.0 from 300 to 1000 K. The modes and the stiffness are kept as at 0 K, so a real crystal's coefficient usually rises further when hot.", "At 300 K the coefficient is the mean Grüneisen parameter, 0.71, times the heat capacity, 2.95 J/(K cm³), over three times the bulk modulus, 186.3 GPa by Reuss's bound, all at the volume that zero-point motion gives at 0 K. The first two multiply to the thermal pressure coefficient, by which the pressure rises at fixed volume: 2.10 MPa/K.", "The lowest third of the modes, at 157 cm⁻¹ on average and with 48% of their kinetic energy on Y, have a Grüneisen parameter of 0.56, and add 1.2 × 10⁻⁶/K to the mean coefficient. For the middle third (332 cm⁻¹, 52% on Ni) those are 0.44 and 0.8, and for the highest (663 cm⁻¹, 62% on B) 1.44 and 1.7.", "Modes with a negative Grüneisen parameter, which stiffen as the crystal swells, take 1.9 × 10⁻⁶/K from the mean coefficient, which is 34% of what the rest adds. They lie at 198 cm⁻¹ on average, with 77% of their kinetic energy on Ni.", "If the cell were held, the thermal pressure would grow by 3.49 across c and 0.09 along c, in MPa/K. The compliances that turn that into strain, at the volume of 0 K, are S₁₁ + S₁₂ = 3.08, S₁₃ = −1.50 and S₃₃ = 5.19 per TPa.", "Zero-point motion changes the static crystal's volume by +0.61%, and warming to 300 K by a further +0.15%. That takes the bulk modulus from the static crystal's 190.9 GPa to 185.3. The heat capacity at 300 K is 18.9 J/(K·mol of atoms) at constant volume, and 18.9 at constant pressure."], "on_the_method": {"caveats": ["The phonons are on a dense mesh, with the crystal pulled and pushed a little. The axes are those of its cell in I4/mmm, with a = 3.50 and c = 10.33 Å. The values along them are very unsure: the length of our pulls alone can part two equivalent directions by 10 × 10⁻⁶/K, as it did when hcp Zr was treated as orthorhombic."]}}, "run_times": {"this_calculation": ["The learned potential PET-OMAD, relaxation (6 atoms): 7 s on 4 vCPUs (AMD EPYC).", "The learned potential PET-OMAD, relaxation, and quasi-harmonic phonons in supercells (6-atom unit cell): 57 s on 4 vCPUs (AMD EPYC).", "Together these used 4.3 vCPU-minutes."]}}